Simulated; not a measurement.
{"formula": "PaCuSi", "space_group": "P6_3/mmc", "property": "electric field gradients and quadrupole couplings", "method": {"name": "r²SCAN", "program": "dft", "known_error": "In our tests on 74 crystals, 83 quadrupole couplings of various elements lay typically 10% from the measured ones, and within 25% four times in five, though small ones can be far off."}, "notes": ["The gradients are for atoms at rest. Vzz is the tensor's principal value of largest size. A coupling is the size of eQVzz/h, for the isotope's tabulated quadrupole moment Q (Stone, IAEA, INDC(NDS)-0833, 2021).", "Spin–orbit coupling is left out, which can move the gradients at and beside Pa. In our tests it moved some heavy elements' by next to nothing, and Bi's in Bi₂Se₃ by over half.", "The remaining notes are on the crystal's structure and ground state.", "Few compounds of Pa have been made, so a missing competing phase is likelier than usual.", "DFT can miss strong correlation in the 5f bands of protactinium, so the real states at the Fermi level may be quite different."], "caution": "Some of these results are doubtful; see the notes after them.", "values": {"sites": {"Pa": {"Vzz_1e21_V_per_m2": null}, "Cu": {"Vzz_1e21_V_per_m2": 0.83, "asymmetry": 0.0, "Vzz_axis": "along c", "isotope": "63Cu", "quadrupole_coupling_size_MHz": 4.41, "highest_NQR_line_MHz": 2.2}, "Si": {"Vzz_1e21_V_per_m2": -0.42, "asymmetry": 0.0}}}, "structure": {"cell": {"a": 3.991, "c": 7.931}, "sites": [["Pa", "2a", 0, 0, 0], ["Cu", "2c", "1/3", "2/3", 0.25], ["Si", "2d", "1/3", "2/3", 0.75]], "relaxed_in": "r²SCAN", "starting_structure": "a calculated one from the Alexandria database"}, "ground_state": {"method": "r²SCAN", "program": "dft", "energy_above_hull_meV_per_atom": 0, "magnetic_order": "none"}, "notes_on_the_results": {"notes": ["In 10²¹ V/m², Vzz comes out as −2.17 (asymmetry 0.00) at Pa. That isn't given as a value, since the f shell may be partly filled, and this calculation can't be relied on for which of its orbitals are filled.", "By Löwdin's projections, Cu's d orbitals hold 9.58 electrons, and dxy + dx²−y² − (dxz + dyz)/2 − dz² is −0.04, with z along the axis of Vzz. These counts move charge from anions to cations, so they compare only between sites with like neighbours, and to about 0.03 electron. A positive imbalance makes Vzz more positive, but uneven p orbitals, which aren't counted, often outweigh it.", "At Si, a coarser mesh of k-points may change the gradient by up to a quarter, or by 0.04 × 10²¹ V/m² where it is small."]}, "run_times": {"this_property": ["r²SCAN single point with electric field gradients (6 atoms, 4,851 k-points): 36 s on 16 vCPUs (Intel Xeon).", "r²SCAN single point with electric field gradients (6 atoms, 2,048 k-points): 64 s on 4 vCPUs (Intel Xeon).", "r²SCAN single point (6 atoms, 1,029 k-points): 23 s on 4 vCPUs (Intel Xeon).", "Together these used 15 vCPU-minutes."]}}